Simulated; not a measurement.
{"formula": "CuSc5Se8", "space_group": "F-43m", "property": "electronic permittivity and Born charges", "method": {"name": "HSE06 perturbation theory, with the ions held, on the structure from r²SCAN", "program": "dft", "known_error": "In our tests of HSE06 on 19 crystals without moments, the electronic permittivity was typically 2% from the measured one, and at worst 35% too low."}, "notes": ["The indices and the reflectance, at normal incidence, hold well below the gap and above the vibrations, and the polarisability is by Clausius and Mossotti's relation.", "Tensors have x along a and y in the plane of a and b, and a Born tensor is that of the atom at its site's listed position, with a row for each direction of the field. An element's sites are numbered in the structure's order.", "The structure's stability wasn't tested in HSE06.", "The remaining notes are on the crystal's structure and ground state.", "r²SCAN puts Cu's and Ag's filled d levels too high, so such a compound's gap is typically 0.6 to 1.1 eV too narrow, and can close."], "caution": "Some of these results are doubtful; see the notes after them.", "values": {"electronic_permittivity": 7.06, "refractive_index": 2.66, "principal_refractive_indices": [2.657, 2.657, 2.657], "birefringence": 0.0, "reflectance_below_the_gap": 0.205, "electronic_polarisability_Å3_per_formula_unit": 54.4, "electronic_permittivity_tensor": [[7.06, 0, 0], [0, 7.06, 0], [0, 0, 7.06]], "born_charges_e": [{"site": "Cu", "mean": 1.26}, {"site": "Sc1", "mean": 3.5}, {"site": "Sc2", "mean": 3.51, "tensor": [[3.51, 0.49, 0.49], [0.49, 3.51, 0.49], [0.49, 0.49, 3.51]]}, {"site": "Se1", "mean": -2.48, "tensor": [[-2.48, -0.41, -0.41], [-0.41, -2.48, -0.41], [-0.41, -0.41, -2.48]]}, {"site": "Se2", "mean": -2.22, "tensor": [[-2.22, 0.04, 0.04], [0.04, -2.22, 0.04], [0.04, 0.04, -2.22]]}]}, "structure": {"cell": {"a": 11.087}, "sites": [["Cu", "4a", 0, 0, 0], ["Sc", "4c", 0.25, 0.25, 0.25], ["Sc", "16e", 0.6307, 0.6307, 0.6307], ["Se", "16e", 0.3832, 0.3832, 0.3832], ["Se", "16e", 0.8719, 0.8719, 0.8719]], "relaxed_in": "r²SCAN", "starting_structure": "a calculated one from the Alexandria database"}, "ground_state": {"method": "r²SCAN", "program": "dft", "energy_above_hull_meV_per_atom": 49, "magnetic_order": "none"}, "notes_on_the_results": {"notes": ["Where the gap without exact exchange is narrow or closed, as it is here, HSE06's electronic permittivity can be far off."]}, "run_times": {"this_property": ["HSE06 single point (14 atoms, 3×3×3 k-mesh): 28 s on 16 vCPUs (Intel Xeon).", "HSE06 DFPT permittivity and Born charges with their ground state (14 atoms, 3×3×3 k-mesh, further k-points of its own for the field's response): 95 s on 32 vCPUs (Intel Xeon).", "Together these used 58 vCPU-minutes."]}}